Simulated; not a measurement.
{"formula": "BaMgZn3", "space_group": "P4_2/mmc", "property": "orbital make-up of the electronic states", "method": {"name": "r²SCAN, with Löwdin's projections of the states", "program": "our DFT code", "known_error": "In our tests on 61 crystals, our DFT code and VASP agreed within 0.05 eV on a centre and 1 point on a share nine times in ten, but another choice of orbitals often changes a share by 10 to 60% of itself, and typically moves a centre by 0.1 eV, or by 0.3 for an early metal's d and 0.7 for a metal's p."}, "notes": ["Our DFT code projects the states on free atoms' orbitals, made orthogonal by Löwdin's method, and our own script averages over energy, so counts and shares are approximate.", "A shell's centre is the mean energy of the middle 80% of its filled states, over all its element's atoms, and its marks are the means around their 10% and 90% points. Its count includes its share of the bonds, so a formally empty shell has one too.", "In our tests against measurement (in arXiv:1505.05245 and arXiv:2007.11150), r²SCAN put the d states of Zn and Cd 1.6 to 3.2 eV too high.", "Energies are from the Fermi level, and states are counted down to −17 eV. A shell may have gaps between its marks, so its centre is a mean and needn't be a level. Weight in a distant band can pull a mark far out, and the centre too.", "Densities of states are of both spins, and are converged to about 5%, except beside narrow peaks and in dips. Those at the Fermi level are averaged over about 0.1 eV, so beside a steep edge they take in its tail.", "The empty d shell of Ba is projected on for the shares, and not for the counts.", "The d shell of Ba is wide enough to take in part of the neighbours' states, so its weight at the Fermi level can be too high.", "These states are calculated without spin–orbit coupling, which would split Ba 5p."], "caution": "Some of these results are doubtful; see the notes after them.", "values": {"filled_shells": {"Ba 5p": {"electrons_per_atom": 6.0, "centre_eV": -13.65, "lower_mark_eV": -13.8, "upper_mark_eV": -13.5}, "Zn 3d": {"electrons_per_atom": 10.0, "centre_eV": -7.28, "lower_mark_eV": -7.6, "upper_mark_eV": -7.0}}, "states_at_the_fermi_level_per_eV_per_atom": 0.61, "mean_states_per_eV_per_atom_in_ranges_from_the_fermi_level": {"−1.5 to 0 eV": 0.45, "−0.3 to 0 eV": 0.7, "0 to 0.3 eV": 0.56, "0 to 1.5 eV": 0.45}, "shares_at_the_fermi_level_percent": {"Ba 5d": 39, "Zn 3d": 1, "the rest": 60}, "states_at_the_fermi_level_per_eV_per_atom_of_its_element": {"Ba 5d": 1.2, "Zn 3d": 0.005}}, "structure": {"cell": {"a": 4.56, "c": 11.427}, "sites": [["Ba", "2e", 0, 0, 0.25], ["Mg", "2c", 0, 0.5, 0], ["Zn", "2d", 0, 0.5, 0.5], ["Zn", "4h", 0.5, 0.5, 0.1289]], "relaxed_in": "r²SCAN", "starting_structure": "a calculated one from the Alexandria database"}, "ground_state": {"method": "r²SCAN", "program": "our DFT code", "energy_above_hull_meV_per_atom": 64, "magnetic_order": "none"}, "notes_on_the_results": {"notes": ["Within 1.5 eV of the Fermi level the density of states, per eV and atom and averaged over about 0.1 eV, is highest (0.74) at −0.20 eV. It stays above half of that from −0.83 to +1.13 eV. Within 1.5 eV of the Fermi level it is lowest (0.25) at −1.35 eV.", "The rest of the states lies in shells that aren't named, such as most elements' outer s, or in no orbital, as between the atoms. At the Fermi level it is so large that the named shells are a poor description. Most metals' empty p shells aren't projected on, so their neighbours' counts and shares take in part of that weight."]}, "run_times": {"this_property": ["Our DFT code, r²SCAN single point with density of states, 2 runs (10 atoms, 192 k-points, 1,350-point k-mesh for the density of states): 12 to 17 s each on 16 vCPUs (AMD EPYC).", "Of these, the runs added for the analysis of the shells (methods run: r²SCAN) used 3.2 vCPU-minutes.", "Of these, the runs added for the analysis of the Fermi level (methods run: r²SCAN) used 4.5 vCPU-minutes.", "A calculation may also rest on runs that weren't added for it."]}}